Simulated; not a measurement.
{"step": "CHNH* → CNH* + H*", "face": "Ru(0001)", "about": "Part of a network of reactions for the thermal atomic layer deposition of Ru on itself. The slab was cut from the crystal at rev-vdW-DF2's lattice (a = 2.711, c = 4.276 Å), and is 6.4 Å thick, with its lowest 50% of atoms held. In rev-vdW-DF2's tests of this slab with Cl, CO and an adatom, a finer k-mesh than the energies' moved an energy of adsorption by up to 0.01 eV (0.5%), a wider cell (where the site was the same) by 0.01 eV (0.6%), and more held layers by 0.07 eV (3.3%), where the percentages are of those energies' mean size.", "method": "Plane-wave PAW DFT in our DFT code. rev-vdW-DF2 made the structures and vibrations, from starts that learned potentials proposed, and r²SCAN+rVV10, optB88-vdW and RPBE are single points on those structures. optB88-vdW is close kin to rev-vdW-DF2, so their agreement shows little, and RPBE has no dispersion, so it binds large fragments too weakly. A star marks what is adsorbed. Each fragment is alone in its cell on a clean face, where a film that grows is crowded and rough. Energies are electronic, with no zero-point energy unless they say so. The slab is Ru64, with its lowest 32 atoms held, in a cell of 1.02 nm² by 22.5 Å, with a dipole correction. Its k-mesh is 2×2 shifted for structures and 3×3 shifted for energies, which are extrapolated from a Gaussian smearing of 0.2 eV. Each energy had a search for lower electronic states. rev-vdW-DF2's also tested for a magnet, and the other methods have spin only where it found one. Wavenumbers are with the slab held still, so by the reduced mass the stretch of a bond to one of its atoms is too low, by up to about half where that atom is much the lighter. Reactants and products are each at their lowest found, and apart, from runs that aren't among those timed here. Atoms count as bonded within 1.22 times the sum of their covalent radii plus 0.1 Å, and hollows of different stacking aren't told apart.", "search": "The learned potential PET-MAD began 18 scans and 40 guesses with the bonds half made, and refined the lowest, which it also tried at 24 other places. DFT tried 2 of the lowest paths, and a lower one may exist. Moves between sites and conformers are taken to be faster than the step. One calculator jumped between all these structures, which is the likely cause of any warning on its trajectory's energy.", "known_errors": ["Against 15 barriers of small molecules on Ru, Rh, Ir and NiAl, derived from measurements (three are those of functionals that match molecular beams, one of them RPBE), the mean absolute error was 0.41 eV (46% of the mean size) in rev-vdW-DF2, 0.50 (55%) in r²SCAN+rVV10, 0.35 (39%) in optB88-vdW and 0.16 (18%) in RPBE. On average rev-vdW-DF2 put the 7 from the gas 0.56 eV (77%) too low, the 5 splittings on the surface 0.29 eV (31%) too low and the 3 recombinations 0.28 eV (22%) too high. In rev-vdW-DF2, 29 differences between them of over 0.2 eV (0.87 on average) were 58% off, and 86% had the right sign. So rev-vdW-DF2 missed our pass mark (0.2 eV and 25%, with differences under 50% off and 85% right in sign). RPBE met it. Trends between faces are barely tested. No measured case had a halogen, a precursor or a large ligand, or was on Mo or a silicide.", "A random 162 steps were searched again on PET-MAD alone, about three times as hard and from another seed. In rev-vdW-DF2 its top was over 0.1 eV lower (about 14% of a typical barrier) in 24, and that much higher in 11. Only 10 of the lower ones were converged saddles that lead to the products, and those were at most 0.5 eV lower.", "As a test of the program alone, VASP made r²SCAN+rVV10 single points on the same structures for 1099 steps of smaller fragments without spin. Its barriers differed from our DFT code's by a mean 0.004 eV (0.6% of their mean size), and by at most 0.03."], "outcome": "The top is a saddle that was converged on DFT's forces, with a negative curvature along its mode. DFT relaxations from its two sides gave the structures before and after it. Those could stop at 0.05 eV/Å, so either may be a shelf and no true minimum.", "top_above_the_reactants_eV": {"rev-vdW-DF2": 0.76, "r²SCAN+rVV10": 0.71, "optB88-vdW": 0.8, "RPBE": 0.71, "range": "0.09 eV, 12% of their mean size (0.09 eV without RPBE)"}, "reaction_energy_eV": {"rev-vdW-DF2": 0.05, "r²SCAN+rVV10": -0.03, "optB88-vdW": 0.09, "RPBE": 0.03, "range": "0.12 eV, of values near zero (0.12 eV without RPBE)", "signs": "too near zero to tell"}, "rates": {"about": "By transition-state theory, at kT/h over the highest in free energy of the top and the two sides, with no tunnelling, diffusion or count of equivalent paths. Where two fragments meet, a constant is per site, and is to be multiplied by both coverages. The adsorbate's atoms vibrate harmonically on a rigid slab, with imaginary modes and those under 50 cm⁻¹ raised to that, which understates the entropy of what is loosely bound.", "°C": [200, 300, 400], "forward": {"rev-vdW-DF2_zero_point_change_to_the_top_eV": -0.17, "rev-vdW-DF2_prefactor_over_the_top_at_300_°C_per_s": "1.7e+13", "log10_rate_constant_per_s": {"rev-vdW-DF2": [6.9, 8.1, 8.9], "r²SCAN+rVV10": [7.4, 8.5, 9.3], "optB88-vdW": [6.5, 7.7, 8.6], "RPBE": [7.4, 8.5, 9.2], "range": [0.9, 0.8, 0.7], "range_without_RPBE": [0.9, 0.8, 0.7]}}, "backward": {"rev-vdW-DF2_zero_point_change_to_the_top_eV": -0.01, "rev-vdW-DF2_prefactor_over_the_top_at_300_°C_per_s": "8.8e+12", "log10_rate_constant_per_s": {"rev-vdW-DF2": [5.5, 6.8, 7.8], "r²SCAN+rVV10": [5.1, 6.5, 7.5], "optB88-vdW": [5.5, 6.8, 7.8], "RPBE": [5.7, 7.0, 7.9], "range": [0.6, 0.5, 0.4], "range_without_RPBE": [0.4, 0.3, 0.3]}}}, "in_rev-vdW-DF2": {"apart": {"CHNH*": "C to 2 Ru; N to 2 Ru", "CNH*": "C to 3 Ru; N to 1 Ru", "H*": "H to 3 Ru"}, "along_the_path": {"before": {"eV_against_the_top_on_the_structures_mesh": -0.67, "parting_C1–H2_Å": 1.1, "bonded": "C to 2 Ru; N to 2 Ru"}, "top": {"eV_against_the_top_on_the_structures_mesh": 0.0, "parting_C1–H2_Å": 1.48, "bonded": "C to 3 Ru; H to 1 Ru; N to 1 Ru"}, "after": {"eV_against_the_top_on_the_structures_mesh": -0.7, "parting_C1–H2_Å": 3.14, "bonded": "C to 3 Ru; H to 3 Ru; N to 1 Ru"}}, "at_the_top": {"bonds_to_the_slab_Å": {"C1–Ru(s)": [2.04, 2.06, 2.14], "H2–Ru(s)": [1.7], "N3–Ru(s)": [2.19]}, "own_bonds_Å": {"C1–N3": 1.32, "N3–H4": 1.03}, "bader_charge_e": -0.57, "bader_charges_e": {"C1": 0.15, "H2": -0.04, "N3": -1.05, "H4": 0.38}, "work_function_eV": {"clean": 5.3, "with_it": 5.07}, "d_band_centre_of_the_bonded_atoms_when_clean_eV": -1.46, "largest_move_of_a_slab_atom_Å": 0.1, "wavenumbers_cm-1": "713i 181 239 334 379 482 605 652 1021 1322 1762 3319", "structure_Å": "C1 0.00 0.00 1.36; H2 0.08 1.42 1.76; N3 -0.84 -0.67 2.14; H4 -1.45 -0.12 2.75; Ru(s) -1.47 -0.83 0.04; Ru(s) 1.35 -0.82 0.08; Ru(s) -0.06 1.61 0.07"}}, "run_times": ["a search for a fragment's poses with the learned potential PET-MAD (68 atoms): 88 s on 16 vCPUs (AMD EPYC).", "a search for a step's saddles with the learned potential PET-MAD (68 atoms): 362 s on 16 vCPUs (AMD EPYC).", "rev-vdW-DF2 search for a saddle and its ends in our DFT code, with the learned potential PET-MAD choosing the steps (68 atoms): 396 s on 16 vCPUs (AMD EPYC).", "rev-vdW-DF2 relaxation of a slab in our DFT code (64 atoms): 29 s on 16 vCPUs (AMD EPYC).", "rev-vdW-DF2 single point on a slab in our DFT code, with a search for lower electronic states, 3 runs (64 to 68 atoms): 16 to 310 s each on 16 vCPUs (AMD EPYC).", "r²SCAN+rVV10 single point on a slab in our DFT code, with a search for lower electronic states, 2 runs (64 to 68 atoms): 124 to 130 s each on 16 vCPUs (AMD EPYC).", "optB88-vdW single point on a slab in our DFT code, with a search for lower electronic states, 2 runs (64 to 68 atoms): 32 to 42 s each on 16 vCPUs (AMD EPYC).", "RPBE single point on a slab in our DFT code, with a search for lower electronic states, 2 runs (64 to 68 atoms): 24 to 30 s each on 16 vCPUs (AMD EPYC).", "rev-vdW-DF2 force constants of an adsorbate by finite differences in our DFT code (68 atoms): 325 s on 16 vCPUs (AMD EPYC)."]}